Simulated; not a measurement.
{"formula": "Sc2FeCo5B2", "space_group": "P4/mbm", "property": "magnetic ground state among collinear orders", "method": {"name": "r²SCAN", "program": "dft", "known_error": "On metals of V to Ni other than oxides and halides in our tests, it told rightly whether a magnet has a net moment or is an antiferromagnet in 82 of 96, made strong magnets' net moments 14% too large on average, and gave moments to 13 of 22 that have no magnetic order. Its competing phases and elements may have used any of our builds. Put on one zero, their energies agreed within 0.13 meV per atom in nine of ten, but about one magnetic run in fifty ended in another state."}, "notes": ["The moments are spins alone, and a site's is that within a sphere whose radius is about 0.4 of its atom's shortest bond.", "A label such as Co1 counts that element's sites, in the structure's order.", "The polarisation is averaged over about 0.1 eV.", "Moments that are too large can reverse the polarisation's sign, as they do in iron.", "r²SCAN puts the magnetic metals Cr, Fe and Co too low in energy beside many of their compounds, so one that has been made can seem unstable, most of all where that element is among its competing phases.", "In our tests r²SCAN made most magnetic metals' net moments too large, a few by over half. A weak moment can be several times too large, and even a large one may not be real."], "caution": "Some of these results are doubtful; see the notes after them.", "structure": {"cell": {"a": 8.702, "c": 2.919}, "sites": [["Sc", "4g", 0.1767, 0.6767, 0], ["Fe", "2a", 0, 0, 0], ["Co", "2c", 0, 0.5, 0.5], ["Co", "8j", 0.067, 0.2186, 0.5], ["B", "4g", 0.379, 0.879, 0]], "relaxed_in": "r²SCAN", "starting_structure": "a calculated one from the Alexandria database"}, "values": {"magnetic_order": "ferrimagnetic", "kind_of_order_is_decided_in_this_method": true, "net_moment_μB_per_formula_unit": 4.92, "magnetisation_T": 0.52, "site_moments_μB": {"Sc": -0.2, "Fe": 3.1, "Co1": -0.58, "Co2": 0.97, "B": -0.05}, "spin_polarisation_at_fermi_level_percent": 28, "list_of_orders": [{"order": "parallel spins on Fe with Co1 opposed", "energy_meV_per_magnetic_atom": -2.8}, {"order": "parallel spins", "energy_meV_per_magnetic_atom": 0}, {"order": "spins opposed in none of the Fe–Fe pairs at 2.91 Å and all at 6.15 Å", "energy_meV_per_magnetic_atom": 11.2}, {"order": "spins opposed in all of the Fe–Fe pairs at 2.91 Å and all at 6.15 Å", "energy_meV_per_magnetic_atom": 143}]}, "ground_state": {"method": "r²SCAN", "program": "dft", "energy_above_hull_meV_per_atom": 2}, "notes_on_the_results": {"notes": ["By their coarse meshes of k-points, the list's energies can be several meV off.", "Spins are parallel out to 2.47 Å, and opposed in all of the Co1–Co2 pairs at 2.52 Å and in none of the Co2–Co2 pairs at 2.64 Å.", "This is the lowest state found from 16 collinear starts. The list's distances and energies, per Fe or Co atom, are from rougher runs with fewer k-points, on the structure relaxed from parallel spins. With the two compared states relaxed and with the full k-points, the best other state whose large spins aren't parallel lies 13.5 meV per Fe or Co atom higher. The list leaves out further states, from +143 up."]}}